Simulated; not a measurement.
{"formula": "Cd3BeSe4", "space_group": "P-43m", "property": "point defect", "of": {"defect": "F on Se's site"}, "method": {"name": "HSE06 supercell at one k-point, with the atoms held where r²SCAN+rVV10 left them after a search in PBEsol, and corrected for its size", "program": "VASP 6.6.1, with our DFT code for the band gap and the permittivities, and pydefect 0.10.1 for the correction"}, "notes": ["Charges from +1 to −3 were calculated, in a supercell of 48 atoms whose images lie 10.1 Å apart. There, at one mean-value k-point, away from Γ, VASP relaxed 21 defect structures with PBEsol, and then, with r²SCAN+rVV10, the best at each charge that the defect held. A relaxation stops, often at its first step in the second functional, once it is predicted to gain under 4 meV more in the first or 8 meV in the second, and that gain is counted. One that runs out of steps may have up to 50 meV left. The size correction (after Kumagai and Oba) uses a static permittivity of 9.6.", "Only the nearest neighbours are listed, so longer bonds may be left out.", "The remaining notes are on the crystal's structure and ground state.", "The gap in r²SCAN+rVV10 is typically 20 to 30% too narrow, by our tests."], "structure": {"cell": {"a": 5.855}, "sites": [["Cd", "3c", 0, 0.5, 0.5], ["Be", "1a", 0, 0, 0], ["Se", "4e", 0.2238, 0.2238, 0.2238]], "relaxed_in": "r²SCAN+rVV10", "starting_structure": "a calculated one from the Alexandria database"}, "values": {"host_band_gap_eV": 2.12, "stable_charges": [1, -1], "transition_levels": [{"charges": "+1/-1", "above_valence_band_eV": 1.5, "below_conduction_band_eV": 0.62}]}, "ground_state": {"method": "r²SCAN+rVV10", "program": "our DFT code", "energy_above_hull_meV_per_atom": 37, "magnetic_order": "none"}, "notes_on_the_results": {"notes": ["VASP then ran HSE06 on three of the defect's structures and on the perfect cell, with the atoms held. Those are the states that were stable in r²SCAN or might become so, and the hybrid hasn't tested any other charge. The valence-band top is the perfect cell's highest level, moved by r²SCAN's step from its k-point to the true top, and the gap of 2.1 eV is HSE06's by our DFT code.", "As the Fermi level rises through the gap, the defect's charge goes from +1 to −1. (+1/−1) lies 1.50 eV above the valence-band top and 0.62 eV below the conduction-band bottom. It takes more than one electron at once (negative U), and there the charge 0 lies 0.39 eV higher.", "Counting from the valence-band top, the study from r²SCAN+rVV10's energies, in the same gap, has (+1/−1) at 1.24 eV.", "At a charge of +1, it has 1 Be at 1.47 Å, where Se had 1 Be at 2.27 Å and 3 Cd at 2.64 Å (of which 3 Cd are now 3.05 to 3.26 Å away), and lies 0.6 Å off the site. At a charge of −1, it has 1 Be at 1.47 Å and 3 Cd at 2.77 to 2.81 Å, where Se had 1 Be at 2.27 Å and 3 Cd at 2.64 Å, and lies 1.0 Å off the site."], "on_the_method": {"known_error": "Twenty donors' levels were 0.13 eV from measured ones on average, but the eight deeper than 0.1 eV were 0.3 off and the worst 1.2."}}, "run_times": {"this_property": ["Our DFT code, r²SCAN single point, 2 runs (8 atoms): 6 s (54 k-points) and 11 s (256 k-points) on 4 vCPUs (AMD EPYC).", "Our DFT code, r²SCAN single point with band energies, 2 runs (8 atoms, 54 k-points): 7 s (bands at 6 k-points) and 8 s (bands at 19 k-points) on 4 vCPUs (AMD EPYC).", "Our DFT code, HSE06 single point with band energies (8 atoms, 54 k-points, bands at 1 k-point): 24 s on 16 vCPUs (AMD EPYC).", "Our DFT code, r²SCAN single point with band energies (8 atoms, 5×5×5 k-mesh, bands at 4 k-points): 7 s on 4 vCPUs (AMD EPYC).", "Our DFT code, r²SCAN DFPT Γ-point phonons, permittivity and Born charges with their ground state (8 atoms, 5×5×5 k-mesh, further k-points of its own for the field's response): 39 s on 16 vCPUs (AMD EPYC).", "pydefect, finite-size charge corrections, 29 runs: 2 to 3 s each on 4 vCPUs (AMD EPYC), summing to 62 s.", "Its runs, timed or not, include those on the perfect crystal, and the semilocal search for the defect's structures."]}}